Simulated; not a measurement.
{"formula": "ErAuSn", "space_group": "P6_3mc", "property": "Mössbauer parameters", "of": {"nucleus": "197Au"}, "method": {"name": "r²SCAN", "program": "our DFT code", "known_error": "Those of linear gold(I) were 11 to 38% too small, and those of square-planar gold(III) up to 1.9 mm/s off, most of all where the measured one is near zero."}, "notes": ["Spin–orbit coupling is left out, which can move the gradients at and beside Au and Sn. In our tests it moved some heavy elements' by next to nothing, and Bi's in Bi₂Se₃ by over half.", "The line was fitted to shifts from −1.47 to +2.45 mm/s, so one outside that range may be further off.", "The remaining notes are on the crystal's structure and ground state.", "Er is calculated as trivalent, with its 4f electrons held in the core, so their moment and levels are left out. Its PAW file is pslibrary's, regenerated with an added f projector that was set by agreement with VASP.", "The ground state's values with spin–orbit coupling are our DFT code's without it, plus the changes that VASP finds in r²SCAN, since our DFT code can't add it with our PAW files that hold 4f electrons in the core."], "structure": {"cell": {"a": 4.638, "c": 7.413}, "sites": [["Er", "2a", 0, 0, 0], ["Au", "2b", "1/3", "2/3", 0.1645], ["Sn", "2b", "1/3", "2/3", 0.7728]], "relaxed_in": "r²SCAN", "starting_structure": "a calculated one from the Open Quantum Materials Database"}, "values": {"sites": {"Au": {"isomer_shift_mm_per_s": null, "quadrupole_splitting_mm_per_s": 0.3, "Vzz_1e21_V_per_m2": 2.81, "asymmetry": 0, "Vzz_axis": "along c (towards a neighbouring Sn)"}}}, "ground_state": {"method": "r²SCAN", "program": "our DFT code", "energy_above_hull_meV_per_atom": 70, "magnetic_order_without_4f_moments": "none"}, "notes_on_the_results": {"notes": ["The parameters are for atoms at rest. Velocities are for the γ ray of 77.3 keV. The splitting has the sign of eQVzz, for the ground level's tabulated quadrupole moment Q of +547 mb (Stone, IAEA, INDC(NDS)-0833, 2021).", "At Au the isomer shift comes out as +3.38 mm/s.", "By Löwdin's projections in our DFT code, Au's d orbitals hold 9.57 electrons, and dxy + dx²−y² − (dxz + dyz)/2 − dz² is −0.06, with z along the axis of Vzz. These counts move charge from anions to cations, so they compare only between sites with like neighbours, and to about 0.03 electron. A positive imbalance makes Vzz more positive, but uneven p orbitals, which aren't counted, often outweigh it.", "The isomer shift is against a source in Pt, from the density at the nucleus by a straight line that is fitted to the measured shifts of 12 sites. It misses those by nearly a fifth of their range, so the shift isn't given as a value. Any hyperfine field from the 4f moments of Er is left out.", "The remaining notes are on the crystal's structure and ground state.", "The crystal lies 70 meV per atom above another structure of this formula, a measured one (COD 1510129) in space group F-43m."]}, "run_times": {"this_property": ["Our DFT code, r²SCAN single point with electric field gradients (6 atoms, 3,300 k-points): 61 s on 4 vCPUs (Intel Xeon).", "Our DFT code, r²SCAN single point with electric field gradients on a coarser k-mesh as a check (6 atoms, 1,764 k-points): 53 s on 4 vCPUs (Intel Xeon).", "Our DFT code, r²SCAN single point (6 atoms, 847 k-points): 26 s on 4 vCPUs (AMD EPYC).", "Together these used 9.3 vCPU-minutes."]}}